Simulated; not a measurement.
{"formula": "ScFe6Sn6", "space_group": "P6/mmm", "property": "pair of antisites", "of": {"defect": "Sc and Sn on each other's sites", "charge": 0}, "method": {"name": "r²SCAN supercell, relaxed in a fixed cell", "program": "dft", "known_error": "It wasn't checked against measurement; in our tests larger cells changed it by up to 0.52 eV, and may change it by more where the two atoms aren't neighbours or leave their sites."}, "notes": ["Two nearby atoms of unlike elements, from among Fe, Sc and Sn, were exchanged in an antiferromagnetic supercell of 52 atoms that repeats every 10.4 Å, and all atoms were relaxed in the fixed cell.", "An element's sites are numbered in the order in which the structure lists them.", "The values leave out spin–orbit coupling.", "The remaining notes are on the crystal's structure and ground state.", "r²SCAN puts the magnetic metals Cr, Fe and Co too low in energy beside many of their compounds, so one that has been made can seem unstable, most of all where that element is among its competing phases. r²SCAN puts grey tin, the reference for Sn, about 0.1 eV per atom too far below white tin, the metal (against the real difference in Mehl et al., arXiv:2010.07168). So a metal's formation energy can be about 0.1 eV too high for each Sn atom, as our fit to measured intermetallics also finds, with a wide scatter. That changes its energy above the hull only where elemental Sn is a competing phase.", "r²SCAN can give a metal moments that are too large, or that the real one lacks, and can choose the wrong order."], "values": {"energy_to_exchange_two_nearby_atoms_eV": 1.72}, "structure": {"cell": {"a": 5.367, "c": 8.91}, "sites": [["Sc", "1a", 0, 0, 0], ["Fe", "6i", 0.5, 0, 0.2467], ["Sn", "2c", "1/3", "2/3", 0], ["Sn", "2d", "1/3", "2/3", 0.5], ["Sn", "2e", 0, 0, 0.3311]], "relaxed_in": "r²SCAN", "starting_structure": "a calculated one from the Materials Project"}, "ground_state": {"method": "r²SCAN", "program": "dft", "energy_above_hull_meV_per_atom": 51, "magnetic_order": "antiferromagnetic"}, "notes_on_the_results": {"notes": ["The cheapest pair is Sc–Sn3 (2.95 Å), whose exchange takes 1.72 eV.", "The mean distance to the atoms that were nearest to each site goes from 3.06 to 3.19 Å with Sn on Sc's site (7 Sn and 1 Sc, which end at 2.74 to 3.30 Å) and from 2.84 to 3.01 Å with Sc on Sn3's site (2 Sn and 6 Fe, which end at 2.74 to 3.10 Å). Those atoms are each site's nearest before the swap, and needn't be so afterwards. The distances that shorten by 0.4 Å or more, to under 3.6 Å, are 6 Fe–Sn from 3.47 to 2.91 Å. In all, 2 Sn and 1 Sc move by 0.8 to 1.0 Å.", "It has a net moment of 0.45 μB.", "A learned potential (PET-OMat) gave DFT its first guesses, and found no other low minimum by pushing the atoms around this pair, leaving aside any in which it goes back. Also relaxed: Sc–Sn2 (5.43 Å), 0.25 eV higher; Fe–Sn1 (2.69 Å), 0.68 eV higher; Fe–Sc (3.47 Å), 0.79 eV higher; Sc–Sn1 (3.10 Å), 0.98 eV higher; Fe–Sn2 (2.74 Å), 1.04 eV higher. That comparison is only on the relaxation's coarser k-points. A further pair was relaxed only with that potential, which can't rule out Fe–Sn3 (2.79 Å)."]}, "run_times": {"this_property": ["The learned potential PET-OMat, relaxations of a supercell with an antisite pair (52 atoms, 7 defect positions): 36 s on 16 vCPUs (AMD EPYC).", "r²SCAN relaxation in a fixed cell, 8 runs (52 atoms, 3×3×3 k-mesh, spin-polarised): from 2.1 min (5 steps) to 8.9 min (4 steps) on 16 vCPUs (Intel Xeon), summing to 33 min.", "r²SCAN single point, 15 runs (spin-polarised): from 68 s (52 atoms, 3×3×3 k-mesh) to 5.7 min (52 atoms, 192 k-points) on 16 vCPUs (Intel Xeon), summing to 38 min.", "r²SCAN single point (13 atoms, 108 k-points, spin-polarised): 84 s on 4 vCPUs (Intel Xeon).", "Together these used 19 vCPU-hours.", "Its runs, timed or not, include those on the perfect crystal."]}}